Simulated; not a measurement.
{"formula": "KInP2O7", "space_group": "P2_1/c", "property": "phonon spectrum", "method": {"name": "harmonic phonons by finite displacements in r²SCAN", "program": "The DFT code for the forces and phonopy 4.13 for the interpolation, with our own scripts for the force constants and sums", "known_error": "In our tests of r²SCAN on insulators without moments, the highest optical frequency at Γ, without any longitudinal shift, was typically 1.3% from the measured one (91 crystals) and the entropy at 298 K 1.2% (62), with nine in ten within about 6 and 4%, but one soft polar mode was 30% too low."}, "notes": ["The force constants are from frozen waves at 8 distinct wavevectors, on a superlattice that is at least 14 Å across.", "The LO–TO splitting is from Born charges and ε∞ found by perturbation theory with r²SCAN.", "The optical frequencies at Γ are without the shift of the longitudinal modes.", "The sums over the modes are given whether or not the crystal survives to each temperature, and leave out anharmonicity and thermal expansion.", "An instability between the calculated wavevectors could be missed, as could a weak one to a uniform strain.", "The Debye temperature is that of a Debye spectrum with the same mean frequency, and can lie far from the usual one, which rests on the sound waves.", "The dispersion's lines are in the reciprocal axes of the conventional cell, and run from Γ up to the wave that doubles the primitive cell. A point with * is interpolated, which is least sure for the lowest branches, and can make a real mode imaginary. At ζ = 0 the longitudinal modes have their shift for that direction. Only the lowest and the highest modes are listed, and … stands for the rest.", "Wavevectors q are in the reciprocal axes of the conventional cell.", "The remaining notes are on the crystal's structure and ground state.", "The gap in r²SCAN is typically 20 to 30% too narrow, by our tests."], "structure": {"cell": {"a": 7.421, "b": 10.495, "c": 8.462, "beta": 106.81}, "sites": [["K", "4e", 0.1717, 0.1781, 0.0604], ["In", "4e", 0.2351, 0.5983, 0.2576], ["P", "4e", 0.1293, 0.6013, 0.8227], ["P", "4e", 0.4446, 0.6411, 0.6945], ["O", "4e", 0.0109, 0.0027, 0.2156], ["O", "4e", 0.0689, 0.7316, 0.7448], ["O", "4e", 0.1285, 0.5968, 0.999], ["O", "4e", 0.3235, 0.6075, 0.5229], ["O", "4e", 0.3427, 0.5757, 0.8192], ["O", "4e", 0.3586, 0.0846, 0.7611], ["O", "4e", 0.4623, 0.717, 0.2359]], "relaxed_in": "r²SCAN", "starting_structure": "a measured one from the Crystallography Open Database"}, "values": {"has_imaginary_modes": false, "highest_frequency_cm-1": 1267, "optical_frequencies_at_gamma_cm-1": [34, 60, 61, 63, 73, 75, 76, 79, 79, 86, 88, 88, 98, 101, 104, 108, 108, 116, 121, 126, 126, 128, 130, 131, 145, 147, 147, 149, 154, 155, 162, 163, 165, 170, 170, 173, 175, 177, 180, 191, 195, 195, 214, 225, 230, 245, 246, 249, 254, 260, 271, 273, 282, 303, 305, 317, 318, 320, 325, 330, 341, 345, 345, 353, 357, 402, 403, 403, 410, 421, 421, 423, 428, 460, 461, 464, 469, 482, 486, 495, 502, 534, 536, 536, 537, 563, 569, 569, 570, 578, 578, 579, 581, 632, 632, 635, 637, 747, 752, 755, 761, 902, 905, 914, 916, 1010, 1011, 1015, 1015, 1052, 1053, 1057, 1060, 1062, 1067, 1093, 1094, 1096, 1104, 1112, 1117, 1128, 1162, 1163, 1178, 1196, 1221, 1231, 1246], "highest_longitudinal_frequency_at_gamma_cm-1": 1267, "frequencies_at_zone_boundary_cm-1": {"q = (1/2, 0, 1/2)": [36, 36, 67, 67, 71, 71, 80, 80, 90, 90, 95, 95, 101, 101, 103, 103, 113, 113, 113, 113, 118, 118, 123, 123, 127, 127, 135, 135, 141, 141, 143, 143, 151, 151, 164, 164, 171, 171, 175, 175, 178, 178, 185, 185, 191, 191, 194, 194, 252, 252, 260, 260, 269, 269, 280, 280, 314, 314, 318, 318, 328, 328, 339, 339, 351, 351, 358, 358, 396, 396, 401, 401, 422, 422, 427, 427, 459, 459, 463, 463, 483, 483, 498, 498, 539, 539, 551, 551, 569, 569, 576, 576, 582, 582, 591, 591, 629, 629, 636, 636, 747, 747, 758, 758, 908, 908, 945, 945, 1010, 1010, 1017, 1017, 1052, 1052, 1063, 1063, 1069, 1069, 1089, 1089, 1103, 1103, 1117, 1117, 1151, 1151, 1162, 1162, 1217, 1217, 1250, 1250], "q = (1/2, 0, 0)": [36, 46, 53, 60, 64, 72, 78, 79, 84, 89, 90, 93, 95, 95, 100, 100, 103, 106, 110, 111, 114, 115, 117, 118, 128, 132, 132, 142, 145, 146, 147, 149, 150, 156, 158, 165, 168, 170, 171, 175, 179, 182, 183, 185, 204, 211, 218, 220, 247, 250, 250, 263, 264, 265, 270, 272, 312, 314, 316, 317, 324, 331, 333, 335, 352, 355, 357, 357, 396, 398, 401, 406, 420, 422, 424, 426, 457, 459, 461, 465, 488, 490, 494, 494, 534, 544, 544, 548, 568, 570, 573, 578, 580, 587, 587, 589, 633, 634, 634, 642, 746, 747, 755, 759, 915, 919, 933, 934, 1012, 1013, 1016, 1018, 1051, 1055, 1060, 1065, 1068, 1069, 1090, 1091, 1102, 1104, 1108, 1110, 1145, 1151, 1185, 1196, 1208, 1212, 1232, 1242], "q = (0, 1/2, 0)": [38, 38, 55, 55, 56, 56, 72, 72, 74, 74, 80, 80, 92, 92, 93, 93, 107, 107, 114, 114, 119, 119, 127, 127, 129, 129, 139, 139, 140, 140, 146, 146, 153, 153, 160, 160, 170, 170, 172, 172, 179, 179, 200, 200, 203, 203, 226, 226, 248, 248, 266, 266, 267, 267, 277, 277, 303, 303, 320, 320, 326, 326, 336, 336, 348, 348, 354, 354, 406, 406, 408, 408, 421, 421, 425, 425, 460, 460, 467, 467, 484, 484, 498, 498, 534, 534, 537, 537, 569, 569, 570, 570, 578, 578, 581, 581, 632, 632, 636, 636, 751, 751, 758, 758, 908, 908, 910, 910, 1012, 1012, 1013, 1013, 1052, 1052, 1064, 1064, 1079, 1079, 1082, 1082, 1105, 1105, 1124, 1124, 1162, 1162, 1182, 1182, 1207, 1207, 1241, 1241], "q = (1/2, 1/2, 0)": [42, 42, 51, 51, 63, 63, 77, 77, 78, 78, 86, 86, 96, 96, 104, 104, 105, 105, 112, 112, 114, 114, 123, 123, 127, 127, 139, 139, 142, 142, 156, 156, 161, 161, 163, 163, 172, 172, 174, 174, 178, 178, 186, 186, 209, 209, 220, 220, 243, 243, 256, 256, 267, 267, 269, 269, 311, 311, 318, 318, 323, 323, 336, 336, 355, 355, 356, 356, 399, 399, 402, 402, 421, 421, 426, 426, 458, 458, 463, 463, 489, 489, 495, 495, 539, 539, 546, 546, 567, 567, 574, 574, 584, 584, 588, 588, 633, 633, 639, 639, 746, 746, 757, 757, 917, 917, 926, 926, 1014, 1014, 1015, 1015, 1054, 1054, 1061, 1061, 1084, 1084, 1093, 1093, 1099, 1099, 1109, 1109, 1143, 1143, 1193, 1193, 1205, 1205, 1239, 1239], "q = (1/2, 1/2, 1/2)": [43, 43, 68, 68, 70, 70, 72, 72, 76, 76, 90, 90, 103, 103, 103, 103, 110, 110, 110, 110, 116, 116, 123, 123, 136, 136, 141, 141, 148, 148, 150, 150, 157, 157, 164, 164, 167, 167, 172, 172, 173, 173, 188, 188, 194, 194, 197, 197, 254, 254, 255, 255, 272, 272, 278, 278, 314, 314, 316, 316, 329, 329, 336, 336, 353, 353, 359, 359, 396, 396, 400, 400, 423, 423, 427, 427, 461, 461, 461, 461, 483, 483, 498, 498, 540, 540, 548, 548, 572, 572, 572, 572, 583, 583, 591, 591, 630, 630, 636, 636, 747, 747, 758, 758, 910, 910, 934, 934, 1010, 1010, 1017, 1017, 1054, 1054, 1060, 1060, 1082, 1082, 1094, 1094, 1098, 1098, 1117, 1117, 1148, 1148, 1160, 1160, 1217, 1217, 1250, 1250], "q = (0, 0, 1/2)": [43, 43, 48, 48, 58, 58, 69, 69, 77, 77, 88, 88, 91, 91, 98, 98, 100, 100, 102, 102, 113, 113, 123, 123, 131, 131, 141, 141, 150, 150, 152, 152, 158, 158, 162, 162, 175, 175, 175, 175, 181, 181, 192, 192, 192, 192, 215, 215, 246, 246, 270, 270, 274, 274, 282, 282, 308, 308, 314, 314, 328, 328, 334, 334, 345, 345, 357, 357, 400, 400, 406, 406, 422, 422, 428, 428, 461, 461, 467, 467, 490, 490, 494, 494, 535, 535, 538, 538, 568, 568, 569, 569, 581, 581, 583, 583, 631, 631, 634, 634, 749, 749, 761, 761, 906, 906, 914, 914, 1011, 1011, 1014, 1014, 1057, 1057, 1060, 1060, 1064, 1064, 1094, 1094, 1098, 1098, 1112, 1112, 1145, 1145, 1176, 1176, 1230, 1230, 1260, 1260], "q = (0, 1/2, 1/2)": [48, 48, 61, 61, 68, 68, 78, 78, 79, 79, 81, 81, 90, 90, 93, 93, 109, 109, 114, 114, 118, 118, 125, 125, 128, 128, 136, 136, 141, 141, 150, 150, 151, 151, 163, 163, 166, 166, 167, 167, 184, 184, 190, 190, 197, 197, 207, 207, 258, 258, 266, 266, 276, 276, 282, 282, 309, 309, 317, 317, 328, 328, 336, 336, 350, 350, 351, 351, 402, 402, 405, 405, 423, 423, 428, 428, 461, 461, 467, 467, 490, 490, 494, 494, 535, 535, 537, 537, 567, 567, 570, 570, 581, 581, 583, 583, 632, 632, 632, 632, 750, 750, 760, 760, 909, 909, 910, 910, 1012, 1012, 1012, 1012, 1054, 1054, 1062, 1062, 1078, 1078, 1082, 1082, 1102, 1102, 1111, 1111, 1146, 1146, 1175, 1175, 1231, 1231, 1255, 1255]}, "dispersion_cm-1": {"(ζ, 0, 0)": {"ζ = 0": [0, 0, 0, 34, 60, 61, 63, 73, 75, 79, 79, 79, 86, 88, 88, 98, 101, 105, "…", 1196, 1197, 1225, 1231, 1246], "ζ = 1/4*": [28, 33, 44, 51, 62, 66, 69, 71, 79, 79, 84, 87, 90, 92, 95, "…", 1196, 1201, 1220, 1231, 1244], "ζ = 1/2": [36, 46, 53, 60, 64, 72, 78, 79, 84, 89, 90, 93, 95, 95, 100, 100, 103, "…", 1196, 1208, 1212, 1232, 1242]}, "(0, ζ, 0)": {"ζ = 0": [0, 0, 0, 34, 60, 61, 72, 73, 75, 76, 79, 79, 86, 88, 94, 98, 101, "…", 1187, 1196, 1221, 1231, 1247], "ζ = 1/4*": [19, 31, 42, 42, 55, 65, 68, 75, 75, 78, 79, 80, 84, 89, 95, 98, 101, "…", 1185, 1199, 1216, 1235, 1245], "ζ = 1/2": [38, 38, 55, 55, 56, 56, 72, 72, 74, 74, 80, 80, 92, 92, 93, 93, 107, 107, 114, 114, 119, 119, 127, 127, 129, 129, 139, 139, 140, 140, "…", 1124, 1124, 1162, 1162, 1182, 1182, 1207, 1207, 1241, 1241]}, "(0, 0, ζ)": {"ζ = 0": [0, 0, 0, 34, 60, 61, 63, 73, 75, 77, 79, 79, 86, 88, 88, 98, 101, "…", 1196, 1207, 1231, 1246, 1267], "ζ = 1/4*": [14, 25, 33, 52, 59, 62, 64, 73, 74, 77, 78, 82, 89, 89, 93, "…", 1183, 1220, 1232, 1252, 1265], "ζ = 1/2": [43, 43, 48, 48, 57, 57, 69, 69, 77, 77, 88, 88, 91, 91, 97, 97, 100, 100, 102, 102, 113, 113, 123, 123, 131, 131, 141, 141, 150, 150, "…", 1112, 1112, 1145, 1145, 1176, 1176, 1230, 1230, 1260, 1260]}}, "density_of_states": {"bin_width_cm-1": 100, "percent_of_modes": [12, 22, 8, 10, 11, 9, 3, 3, 0, 3, 10, 6, 3]}, "mean_frequency_cm-1": 469, "mean_frequency_by_element_cm-1": {"K": 108, "In": 177, "P": 646, "O": 512}, "debye_temperature_of_the_mean_frequency_K": 900, "widest_gap_cm-1": 141, "branch_groups": [{"branches": 48, "range_cm-1": [0, 230], "kinetic_energy_percent": {"O": 45, "K": 25, "In": 20, "P": 10}}, {"branches": 20, "range_cm-1": [243, 361], "kinetic_energy_percent": {"O": 79, "P": 11, "In": 10}}, {"branches": 4, "range_cm-1": [395, 413], "kinetic_energy_percent": {"O": 86, "P": 10}}, {"branches": 4, "range_cm-1": [420, 429], "kinetic_energy_percent": {"O": 90}}, {"branches": 4, "range_cm-1": [457, 470], "kinetic_energy_percent": {"O": 80, "P": 19}}, {"branches": 4, "range_cm-1": [482, 502], "kinetic_energy_percent": {"O": 72, "P": 28}}, {"branches": 4, "range_cm-1": [534, 551], "kinetic_energy_percent": {"O": 63, "P": 35}}, {"branches": 8, "range_cm-1": [563, 605], "kinetic_energy_percent": {"O": 76, "P": 23}}, {"branches": 4, "range_cm-1": [629, 642], "kinetic_energy_percent": {"O": 76, "P": 23}}, {"branches": 4, "range_cm-1": [746, 761], "kinetic_energy_percent": {"O": 51, "P": 48}}, {"branches": 4, "range_cm-1": [902, 968], "kinetic_energy_percent": {"O": 77, "P": 23}}, {"branches": 4, "range_cm-1": [1009, 1018], "kinetic_energy_percent": {"O": 96}}, {"branches": 20, "range_cm-1": [1051, 1267], "kinetic_energy_percent": {"O": 64, "P": 36}}], "zero_point_energy_meV_per_atom": 87.3, "vibrational_free_energy_meV_per_atom": {"50 K": 87, "100 K": 85, "200 K": 75, "298 K": 58, "600 K": -25, "1000 K": -187}, "vibrational_entropy_J_per_K_mol_atoms": {"50 K": 1.9, "100 K": 5.9, "200 K": 13.3, "298 K": 19.3, "600 K": 32.9, "1000 K": 44.5}, "isochoric_heat_capacity_J_per_K_mol_atoms": {"50 K": 3.7, "100 K": 8.0, "200 K": 13.4, "298 K": 16.7, "600 K": 21.6, "1000 K": 23.6}, "isochoric_specific_heat_at_298_K_J_per_g_K": 0.561, "mean_on_site_force_constant_N_per_m": {"K": 31, "In": 291, "P": 1032, "O": 364}, "rms_displacement_along_one_axis_at_298_K_Å": {"K": 0.152, "In": 0.08, "P": 0.086, "O": 0.124}, "rms_displacement_along_one_axis_at_0_K_Å": {"K": 0.067, "In": 0.034, "P": 0.042, "O": 0.063}, "rms_displacement_by_axis_at_298_K_Å": {"K": {"a": 0.148, "b": 0.173, "c": 0.139}, "In": {"a": 0.08, "b": 0.071, "c": 0.086}, "P": {"a": 0.086, "b": 0.083, "c": 0.087}, "O": {"a": 0.117, "b": 0.124, "c": 0.128}}}, "ground_state": {"method": "r²SCAN", "program": "dft", "energy_above_hull_meV_per_atom": 0, "magnetic_order": "none"}, "notes_on_the_results": {"notes": ["The zone's boundary is listed only where a wave doubles the cell. The softest mode there has 52% of its kinetic energy on O, 24% on In and 15% on P. O moves furthest."]}, "run_times": {"this_property": ["r²SCAN single point, 298 runs: from 14 s (44 atoms, 32 k-points) to 94 s (88 atoms, 16 k-points) on 16 vCPUs, summing to 4.1 h.", "r²SCAN DFPT permittivity and Born charges with their ground state (44 atoms, 20 k-points, further k-points of its own for the field's response): 38 s on 16 vCPUs (AMD EPYC).", "phonopy, phonon spectrum and thermal properties from given force constants (44 atoms): 32 s on 4 vCPUs (Intel Xeon).", "phonopy, phonon density of states from given force constants (44 atoms): 4 s on 4 vCPUs (Intel Xeon).", "phonopy, phonon dispersion from given force constants (44 atoms): 3 s on 4 vCPUs (Intel Xeon).", "Together these used 65 vCPU-hours."]}}